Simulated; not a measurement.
{"formula": "ScMnRhPt", "space_group": "F-43m", "property": "optical response and colour of a metal", "method": {"name": "r²SCAN", "program": "dft", "known_error": "In our tests on 21 metals, its reflectance near 633 nm missed the measured one by 4 percentage points in the median, but by 19 to 28 in copper, TiN and AuAl₂, and in an earlier test by 38 in VN."}, "notes": ["The spectrum is that of independent particles, without local fields or spin–orbit coupling. The free electrons' damping isn't calculated, but taken as 0.1 eV. The transitions between bands are smeared by 0.1 eV, and their lifetimes, which would smooth peaks and dips, are left out.", "A reflectance is a flat surface's at normal incidence, and the colour is that of its mirror reflection in daylight. They and ε are means over polarisations. The film is free-standing and has that mean ε, and the sunlight is AM1.5G. The sphere is far smaller than the wavelength, and a value for a range is a mean over photon energy. The dip is the lowest clear local minimum from 390 to 750 nm, and its place is only rough.", "These are the figures of the magnetic order that is given, and can change much with that order. The plasma energy and colour can be far off if the moments are false.", "The lowest plasmon is taken as the first energy at which ε₁ rises through zero with an ε₂ under 2, or under 5 if that zero is sharp. The strongest peak of energy loss can lie far higher. Over 8 eV ε₁ often grazes zero, so the plasmon can be many eV wide, and another zero could have counted. Its energy hasn't been tested against measurement.", "The remaining notes are on the crystal's structure and ground state.", "r²SCAN can give a metal moments that are too large, or that the real one lacks, and can choose the wrong order."], "values": {"unscreened_plasma_energy_of_free_electrons_eV": 4.34, "lowest_plasmon_eV": 11.95, "interband_onset_eV": null, "reflectance_percent": {"450 nm": 38, "550 nm": 46, "633 nm": 55, "650 nm": 57}, "permittivity_at_633_nm": {"ε1": -4.5, "ε2": 13}, "dip_in_reflectance": {"wavelength_nm": 400, "reflectance_percent": 37}, "interband_ε2": {"0.5 eV": 86, "0.75 eV": 61, "1 eV": 36, "1.25 eV": 23, "1.5 eV": 21, "2 eV": 12, "3 eV": 10, "5 eV": 10}, "plasmonic_quality_−ε1/ε2_at_633_nm": 0.36, "colour_CIELAB": {"L*": 74, "a*": 3, "b*": 9, "C*": 10}, "sunlight_absorbed_by_an_opaque_piece_percent": 41, "daylight_through_a_10_nm_film_percent": 36, "absorption_of_a_small_sphere_in_water_um2_per_um3": {"400 to 700 nm": 20, "700 to 1350 nm": 5.6}, "mean_interband_ε2_from_800_to_2500_nm": 41}, "structure": {"cell": {"a": 6.319}, "sites": [["Sc", "4a", 0, 0, 0], ["Mn", "4b", 0.5, 0.5, 0.5], ["Rh", "4c", 0.25, 0.25, 0.25], ["Pt", "4d", 0.75, 0.75, 0.75]], "relaxed_in": "r²SCAN", "starting_structure": "a calculated one from the Alexandria database"}, "ground_state": {"method": "r²SCAN", "program": "dft", "energy_above_hull_meV_per_atom": 14, "magnetic_order": "ferromagnetic"}, "notes_on_the_results": {"notes": ["The mean ε₁ first rises through zero at 2.38 eV, but with an ε₂ of 11 that is too damped to count as a plasmon. The lowest zero that is sharp, or has little loss, is the plasmon at 11.95 eV.", "Up to 8 eV, the mean ε₂ of the transitions between bands has a local peak of 19 at 4.3 eV. It is already over 1 at 0.3 eV, the lowest energy that is looked at, so no onset is given. A clear window, in which it stays under 1 just above the plasmon, is looked for only where the plasmon lies under 5 eV.", "Between 0.5 and 5 eV, a small sphere of it in water absorbs with its most prominent peak at 3.96 eV, where its cross-section for each volume is 25 μm² per μm³ and ε is 3.9 + 13i. By 5 eV that cross-section has risen further, to 52. The sphere's plasmon needs ε₁ near −3.5 and a small ε₂."]}, "run_times": {"this_property": ["r²SCAN single point with independent-particle optics (4 atoms, 15×15×15 k-mesh, 74 bands, k·p interpolation between the k-points, spin-polarised): 93 s on 4 vCPUs (AMD EPYC)."]}}